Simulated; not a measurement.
{"formula": "ZrCl2", "space_group": "R3m", "property": "one free layer's structure and bands, and the energy to peel it off the crystal", "method": {"name": "r²SCAN+rVV10, with HSE06 for the gap that is marked so", "program": "dft", "known_error": "In our tests its exfoliation energies lay within the wide scatter of measurements for three crystals and 35% under the one measurement for a fourth, the gaps of 11 monolayers were on average a fifth narrower than tunnelling spectra give on a substrate (which itself narrows them), and the ionisation energies of three dichalcogenides were within 0.15 eV of the usual values on a substrate, so that with the narrow gaps their affinities came out 0.4 to 0.6 eV too large, while wide-gap BN's ionisation energy was 1.5 eV too small. Those tests were all without HSE06."}, "notes": ["Here k is in the reciprocal vectors of the layer's cell.", "The layer's values leave out spin–orbit coupling.", "The shortest contact between the crystal's layers is Cl–Cl.", "The layer was relaxed with about 14 Å of vacuum between its images, keeping its symmetry, and wasn't tested for distortions or unstable vibrations. Its cell is converged to about 0.3% by its stress, with any steps made between relaxations in fixed cells.", "The space group and the ground state are the bulk crystal's, as are the sizes of the errors in the later notes, though their warnings about the method hold for the layer too."], "caution": "Some of these results are doubtful; see the notes after them.", "structure": {"free_layer": {"layer_group_in_its_standard_setting": "p-6m2", "cell": {"a": 3.389, "b": 3.389, "gamma": 120.0}, "columns": ["element", "x", "y", "height_Å"], "atoms": [["Zr", 0.6667, 0.3333, 0.0], ["Cl", 0.0, 0.0, -1.714], ["Cl", 0.0, 0.0, 1.714]], "relaxed_in": "r²SCAN+rVV10"}, "bulk_crystal": {"cell": {"a": 3.389, "c": 19.378}, "sites": [["Zr", "3a", 0, 0, 0], ["Cl", "3a", 0, 0, 0.245], ["Cl", "3a", 0, 0, 0.4217]], "relaxed_in": "r²SCAN+rVV10", "starting_structure": "a measured one from the Crystallography Open Database"}}, "values": {"exfoliation_energy_meV_per_Å2": 16.6, "exfoliation_energy_meV_per_atom": 55, "layer_band_gap_eV": 1.19, "layer_gap_is_direct": false, "layer_least_direct_gap_eV": 1.79, "layer_valence_top_at": "K", "layer_conduction_bottom_at": "a point near k = (0.11, 0.08)", "layer_band_gap_hse06_eV": 1.57, "layer_ionisation_energy_eV": 4.2, "layer_electron_affinity_eV": 3.01, "layer_magnetic_order": "none", "layer_thickness_between_outermost_nuclei_Å": 3.43, "layer_strain_when_freed_percent": 0.0, "layer_spacing_in_the_crystal_Å": 6.46, "shortest_contact_between_layers_Å": 3.61}, "ground_state": {"method": "r²SCAN+rVV10", "program": "dft", "energy_above_hull_meV_per_atom": 0, "magnetic_order": "none"}, "notes_on_the_results": {"notes": ["Where the edges lie is less sure than the gap, since other valleys may come close.", "In HSE06, by the DFT code, at the same positions and without spin–orbit coupling, the layer's gap is 1.57 eV, indirect by 0.66 eV. The crystal's gap in HSE06 is 1.39 eV.", "The remaining notes are on the crystal's structure and ground state.", "Learned potentials relaxed some other structures of this formula and put them higher, and DFT didn't calculate them, so one may still be lower.", "At its size, the gap in r²SCAN+rVV10 is typically 20 to 40% too narrow, by our tests, and can be under half the real one."]}, "run_times": {"this_property": ["r²SCAN+rVV10 single point, 4 runs (3 atoms): from 6 s (49 k-points, cell with vacuum) to 9 s (245 k-points) on 4 vCPUs (AMD EPYC), summing to 29 s.", "r²SCAN+rVV10 relaxation in a fixed cell, 2 runs (3 atoms, 49 k-points, cell with vacuum, 3 steps): 6 to 8 s each on 4 vCPUs (AMD EPYC).", "r²SCAN+rVV10 single point with band energies, 2 runs (3 atoms, 49 k-points, cell with vacuum): 6 s (bands at 12 k-points) and 12 s (bands at 54 k-points) on 4 vCPUs (AMD EPYC).", "HSE06 single point with band energies, 2 runs (3 atoms): 14 s (256 k-points, bands at 3 k-points) and 15 s (128 k-points, bands at 4 k-points, cell with vacuum) on 16 vCPUs (AMD EPYC).", "Together these used 12 vCPU-minutes."]}}